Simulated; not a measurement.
{"formula": "Ca2InSi", "space_group": "P2_1/m", "property": "optical response and colour of a metal", "method": {"name": "r²SCAN", "program": "dft", "known_error": "In our tests on 21 metals, its reflectance near 633 nm missed the measured one by 4 percentage points in the median, but by 19 to 28 in copper, TiN and AuAl₂, and in an earlier test by 38 in VN."}, "notes": ["The spectrum is that of independent particles, without local fields or spin–orbit coupling. The free electrons' damping isn't calculated, but taken as 0.1 eV. The transitions between bands are smeared by 0.1 eV, and their lifetimes, which would smooth peaks and dips, are left out.", "A reflectance is a flat surface's at normal incidence, and the colour is that of its mirror reflection in daylight. They and ε are means over polarisations. The film is free-standing and has that mean ε, and the sunlight is AM1.5G. The sphere is far smaller than the wavelength, and a value for a range is a mean over photon energy. The dip is the lowest clear local minimum from 390 to 750 nm, and its place is only rough.", "The lowest plasmon is taken as the first energy at which ε₁ rises through zero with an ε₂ under 2, or under 5 if that zero is sharp. The strongest peak of energy loss can lie far higher. Over 8 eV ε₁ often grazes zero, so the plasmon can be many eV wide, and another zero could have counted. Its energy hasn't been tested against measurement."], "structure": {"cell": {"a": 6.112, "b": 4.271, "c": 8.841, "beta": 107.46}, "sites": [["Ca", "2e", 0.1915, 0.25, 0.4199], ["Ca", "2e", 0.7254, 0.25, 0.9387], ["In", "2e", 0.6302, 0.25, 0.2859], ["Si", "2e", 0.1477, 0.25, 0.7871]], "relaxed_in": "r²SCAN", "starting_structure": "a guess, made by putting other elements into a known structure and scaling its cell"}, "values": {"unscreened_plasma_energy_of_free_electrons_eV": 2.5, "least_unscreened_plasma_energy_over_polarisations_eV": 1.46, "polarisation_of_plasmon_and_onset": "in the direction in which the crystal conducts best", "lowest_plasmon_eV": 12.28, "interband_onset_eV": null, "reflectance_percent": {"450 nm": 44, "550 nm": 45, "633 nm": 45, "650 nm": 44}, "permittivity_at_633_nm": {"ε1": 7.8, "ε2": 17}, "dip_in_reflectance": {"wavelength_nm": 520, "reflectance_percent": 42}, "interband_ε2": {"0.5 eV": 4.5, "0.75 eV": 3.9, "1 eV": 7.7, "1.25 eV": 11, "1.5 eV": 13, "2 eV": 18, "3 eV": 13, "5 eV": 6.1}, "colour_CIELAB": {"L*": 73, "a*": 2, "b*": 1, "C*": 2}, "sunlight_absorbed_by_an_opaque_piece_percent": 56, "daylight_through_a_10_nm_film_percent": 29, "width_of_hyperbolic_range_eV": 0.26, "absorption_of_a_small_sphere_in_water_um2_per_um3": {"400 to 700 nm": 15, "700 to 1350 nm": 5.4}, "mean_interband_ε2_from_800_to_2500_nm": 8.0}, "ground_state": {"method": "r²SCAN", "program": "dft", "energy_above_hull_meV_per_atom": 54, "magnetic_order": "none"}, "notes_on_the_results": {"notes": ["The free electrons' plasma energy is 2.50 eV (3.3 at 34° from c, 2.4 along b and 1.5 at 17° from a). The plasmon is given for light polarised in the direction in which the crystal conducts best. That polarisation's ε₁ first rises through zero at 0.90 eV, but with an ε₂ of 8.2 that is too damped to count as a plasmon. The lowest zero that is sharp, or has little loss, is the plasmon at 12.28 eV.", "Up to 8 eV, the mean ε₂ of the transitions between bands has a local peak of 17 at 2.0 eV. For light polarised in the direction in which the crystal conducts best, the ε₂ of the transitions between bands is already over 1 at 0.3 eV, the lowest energy that is looked at, so no onset is given. A clear window, in which it stays under 1 just above the plasmon, is looked for only where the plasmon lies under 5 eV.", "At 633 nm, by axis, ε is 3.8 + 8.3i at 35° from c, 6.7 + 28i along b and 13 + 16i at 17° from a. Depending on the polarisation, the reflectance runs from 33 to 56%, a contrast of 23 points.", "The absorption of a small sphere of it in water has no strong, clear peak between 0.5 and 5 eV, but rises to 71 μm² per μm³ by 5 eV. The sphere's plasmon needs ε₁ near −3.5 and a small ε₂.", "From 0.51 eV to 0.77 eV the crystal is hyperbolic: ε₁ is negative for one polarisation and positive for another, and in both larger in size than ε₂. The loss matters least at 0.63 eV, where ε is −20 + 8.8i at 38° from c and 7.8 + 3.4i along b. Its lower end is set by the positive ε₁, and just beyond it ε is 7.5 + 7.7i at 21° from a. Its upper end is set by the negative ε₁, and just beyond it ε is −6.5 + 6.7i at 38° from c.", "The remaining notes are on the crystal's structure and ground state.", "Another structure of this formula, one built by analogy with a form of Ca₂GaSi, in space group Amm2, lies 11 meV per atom below the crystal."]}, "run_times": {"this_property": ["r²SCAN single point with independent-particle optics (8 atoms, 270 k-points, 135-point k-mesh for the optics, 119 bands, k·p interpolation between the k-points): 69 s on 4 vCPUs (AMD EPYC)."]}}